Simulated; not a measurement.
{"formula": "Mg4TiN4", "space_group": "P-1", "property": "point defect", "of": {"defect": "Ti on Mg's site", "site": ["Mg", "2i", 0.2548, 0.7401, 0.5028]}, "method": {"name": "r²SCAN supercell at one k-point, searched from several starting structures in PBEsol, relaxed in VASP, given its energies by single points in our DFT code, corrected for its size, and set against HSE06's band edges", "program": "VASP 6.6.1 for the supercells' structures, with our DFT code for their energies, our DFT code for the band edges and the permittivity, and pydefect 0.10.1 for the correction", "known_error": "This sort of defect wasn't checked systematically, but donors' levels deeper than 0.1 eV were 0.4 eV from measured ones on average, and anion vacancies' 0.6 eV; formation energies were 0.5 eV off for Schottky and Frenkel pairs, nearly all in halides, and a like calculation of neutral oxygen vacancies was 0.8 eV off. All those tests but the oxygen vacancies' had VASP's energies for the supercells, and not our DFT code's. The cells weren't relaxed again in our DFT code, which would usually change the energies only slightly."}, "notes": ["Aligned by the mean electrostatic potential, HSE06's valence-band top lies 0.58 eV below r²SCAN's, and its conduction-band bottom 0.01 eV below r²SCAN's, whose gap is 2.22 eV with the supercell's settings. Unless it is said below, a deep level stays put while those edges move, so its depth changes by that edge's shift.", "Where Ti has a partly filled d or f shell, its levels are less sure, since r²SCAN misplaces such a shell.", "Each charge's spin was chosen at a k-point that splits degenerate levels, and in PBEsol unless another came close there, so a higher one may be the true one. Only the nearest neighbours are listed, so longer bonds may be left out. HSE06 often makes so wide a gap too narrow, by a few tenths of an eV or, in the widest, by over 2 eV, so levels may lie further from one edge or both than is given, and one just inside the true gap may be missed. The edges' error also passes into the formation energies of charged states, and of those with a shallow or localised carrier.", "The remaining notes are on the crystal's structure and ground state.", "The gap in r²SCAN is typically 20 to 30% too narrow, by our tests."], "caution": "Some of these results are doubtful; see the notes after them.", "structure": {"cell": {"a": 5.424, "b": 5.443, "c": 8.218, "alpha": 70.68, "beta": 83.59, "gamma": 68.87}, "sites": [["Mg", "2i", 0.2267, 0.3235, 0.2957], ["Mg", "2i", 0.2366, 0.5549, 0.9259], ["Mg", "2i", 0.242, 0.9793, 0.0867], ["Mg", "2i", 0.2548, 0.7401, 0.5028], ["Ti", "2i", 0.2222, 0.1072, 0.7301], ["N", "2i", 0.0063, 0.9148, 0.696], ["N", "2i", 0.01, 0.309, 0.8792], ["N", "2i", 0.3404, 0.3196, 0.5267], ["N", "2i", 0.4929, 0.8088, 0.8915]], "relaxed_in": "r²SCAN", "starting_structure": "a calculated one from the Materials Project"}, "values": {"host_band_gap_eV": 2.78, "stable_charges": [2, 1], "further_charges_may_be_stable": true, "transition_levels": [{"charges": "+2/+1", "above_valence_band_eV": null, "below_conduction_band_eV": null}], "formation_energy_with_fermi_level_at_valence_band_top_eV": {"+2": -3.23, "+1": null}, "formation_energy_with_fermi_level_in_mid_gap_eV": -0.45, "growth_for_these_energies": {"favours_the_defect": "most", "chemical_potentials_from_elements_at_0_K_eV": {"Ti": -1.65, "Mg": 0.0}, "in_equilibrium_with": ["the phases into which the crystal would decompose, in its place", "elemental Mg", "solid Mg₃N₂ from the Materials Project", "solid MgTiN₂ from the Materials Project"]}, "opposite_growth": {"chemical_potentials_from_elements_at_0_K_eV": {"Ti": -3.35, "Mg": -0.85}, "in_equilibrium_with": ["the phases into which the crystal would decompose, in its place", "N₂ gas at 1000 K and 1 bar", "solid Mg₃N₂ from the Materials Project", "solid MgTiN₂ from the Materials Project"], "adds_to_formation_energy_eV": 0.85}, "unpaired_electrons": {"+2": 0, "+1": 1}}, "ground_state": {"method": "r²SCAN", "program": "our DFT code", "energy_above_hull_meV_per_atom": 34, "magnetic_order": "none"}, "notes_on_the_results": {"notes": ["Charges from +2 to 0 were calculated, in a supercell of 72 atoms whose images lie 10.2 Å apart. There, at one mean-value k-point, away from Γ, VASP relaxed twelve defect structures with PBEsol, and then, with r²SCAN, the best at each charge that the defect held. A relaxation stops, often at its first step in the second functional, once it is predicted to gain under 4 meV more in the first or 8 meV in the second, and that gain is counted. One that runs out of steps may have up to 50 meV left. The size correction (after Kumagai and Oba) uses a static permittivity of 11.7 to 13.0 by axis. Of three sites it is on the one that is lowest at a charge of +2, by 0.04 and 0.24 eV in PBEsol. Its other charges were started only there, and on another site its levels may differ. Of the four sites that Mg has, only three were calculated.", "The formation energies and levels are from single points in our DFT code with r²SCAN, at the same k-point, on the structures that VASP relaxed: the perfect cell's and the defect's at charges of +2, +1 and 0, and also as the trapped electron distorts it. The elements' energies are our DFT code's too, as the chemical potentials are. The structures, the spins, the orbitals that decide which states count, the band masses and the relaxation that follows a capture are VASP's. So are r²SCAN's own gap and band edges above.", "It isn't known whether the defect can turn negative.", "At a charge of +2, it has 4 N at 1.92 to 2.03 Å, where Mg had 4 N at 2.10 to 2.20 Å. At a charge of +1 the defect has the localised electron. 69% of its orbital is on one Ti. The Ti's 4 bonds to N, of 1.92 to 2.03 Å, change by between −0.02 and +0.18 Å.", "These energies put the crystal 34 meV per atom above its competing phases of other formulas, so it is taken as level with them, which narrows the chemical potentials' range or fixes them.", "The following capture's numbers are only for information, and aren't settled, since the energy of one of its two charges isn't. At a charge of +1 the defect can capture a hole from the valence-band top, which frees 1.65 eV. The atoms then move, by 1.4 amu^½ Å in mass-weighted distance, and give 0.59 eV to phonons, so the emission peaks at 1.05 eV. Of that relaxation, 0.18 eV is the correction for the cell's size, mostly for the ions' polarisation beyond it. The motion and its forces are only those within the cell. By the forces that set off that motion, the phonons' mean energy is 57 meV, and so the Huang–Rhys factor is 10. That makes the band 0.43 eV wide at half its height in the cold, and 0.48 eV at 300 K. The two states' parabolas cross 0.47 eV up, which is the classical barrier to capture without light. Any error in HSE06's gap passes into these energies.", "These further numbers aren't settled. By r²SCAN's own states, at +2, +1 and 0, without the trapped one, (+1/0) lies 0.18 eV below the conduction-band bottom.", "At a charge of +1 the electron settles deeply on Ti, whose empty d levels r²SCAN may put far too low, so that charge's energy and levels aren't settled. Whether a charge more negative than +1 is stable isn't known, since that turns on an energy that this method can't give.", "These numbers aren't settled, and are only for information. With the Fermi level at the valence-band top, the formation energy came out at −1.58 eV at a charge of +1 and 1.16 eV or less at 0. A bound isn't a run's energy, but that of the next charge with a weakly bound carrier added. A localised carrier's energy is from an orbital of the distorted cell without it, and moves with its band edge from r²SCAN to HSE06. Counted from the valence-band top, the runs put the level (+2/+1) at 1.65 eV.", "N₂ is taken as no richer than at 1000 K and 1 bar, and all else is at 0 K. With the Fermi level less than 1.61 eV above the valence-band top its energy is below zero, so it would form until it had pushed the Fermi level back."]}, "run_times": {"this_property": ["Our DFT code, r²SCAN single point (18 atoms, 60 k-points): 14 s on 4 vCPUs (Intel Xeon 6975P-C).", "Our DFT code, HSE06 single point with band energies (18 atoms, 60 k-points, bands at 1 k-point): 93 s on 16 vCPUs (Intel Xeon).", "Our DFT code, r²SCAN single point with band energies (18 atoms, 120 k-points, bands at 4 k-points): 26 s on 4 vCPUs (Intel Xeon Platinum 8488C).", "Our DFT code, r²SCAN DFPT Γ-point phonons, permittivity and Born charges with their ground state (18 atoms, 75 k-points, further k-points of its own for the field's response): 61 s on 16 vCPUs (AMD EPYC).", "pydefect, finite-size charge corrections, 16 runs: 2 to 5 s each on 4 vCPUs, summing to 53 s.", "Our DFT code, r²SCAN single point, 5 runs (72 atoms, 1 k-point): from 17 s to 1.7 min (spin-polarised, charged cell) on 4 vCPUs (Intel Xeon), summing to 4.6 min.", "Our DFT code, r²SCAN single point with band energies (18 atoms, 120 k-points, bands at 14 k-points): 60 s on 4 vCPUs (Intel Xeon).", "Its runs, timed or not, include those on the perfect crystal, and any on an element, but not those behind its hull of competing phases."]}}